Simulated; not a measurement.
{"formula": "CoInTaS3", "space_group": "P2_1/m", "property": "Bader charges", "method": {"name": "r²SCAN, with Bader's analysis of the density", "program": "our DFT code", "known_error": "In our tests on over 100 crystals, our DFT code's and VASP's mean charges of an element differed by 0.01 e in the median, and by about 0.3 e at most, in perchlorates, where our DFT code's match a calculation with all the electrons."}, "notes": ["Sites are numbered by element in the order of the structure's list, and are given only where an element's atoms differ by 0.05 e or more.", "A Bader charge is not an oxidation state: in a salt it's usually smaller, and in an alloy it also counts how the atoms share the space.", "Our own script averages the atoms' charges, and gives any maximum of the density on a bond between two like atoms of a non-metal or metalloid to those atoms.", "Electrons between the atoms, as in an electride, count as an atom's unless the density has a maximum there.", "The values leave out spin–orbit coupling.", "The remaining notes are on the crystal's structure and ground state.", "Without a U, r²SCAN can turn an insulating sulfide or selenide with moments into a metal, as r²SCAN did GaV₄S₈ in our tests, though most such metals had no gap in HSE06 either.", "r²SCAN can give a metal moments that are too large, or that the real one lacks, and can choose the wrong order.", "r²SCAN puts the magnetic metals Cr, Fe and Co too low in energy beside many of their compounds, so this crystal's energy above the hull may be too high."], "caution": "The crystal's structure or ground state is in some doubt; see the notes after the results.", "values": {"mean_charges_e": {"Co": 0.43, "In": 0.7, "Ta": 1.92, "S": -1.02}, "charges_of_unlike_sites_e": {"S1": -0.99, "S2": -1.11, "S3": -0.95}, "mean_basin_volumes_Å3": {"Co": 11.3, "In": 27.1, "Ta": 12.3, "S": 23.7}}, "structure": {"cell": {"a": 7.926, "b": 3.448, "c": 9.951, "beta": 116.52}, "sites": [["Co", "2e", 0.0793, 0.25, 0.1065], ["In", "2e", 0.322, 0.25, 0.7952], ["Ta", "2e", 0.712, 0.25, 0.6767], ["S", "2e", 0.0742, 0.25, 0.3306], ["S", "2e", 0.552, 0.25, 0.3849], ["S", "2e", 0.764, 0.25, 0.9326]], "relaxed_in": "r²SCAN", "starting_structure": "a calculated one from the Alexandria database"}, "ground_state": {"method": "r²SCAN", "program": "our DFT code", "energy_above_hull_meV_per_atom": 104, "magnetic_order": "ferromagnetic", "kind_of_order_is_decided_in_this_method": false}, "notes_on_the_results": {"notes": ["The remaining notes are on the crystal's structure and ground state.", "The crystal's relaxation moved far from the starting structure.", "The magnetic order is undecided, since the lowest states are too close to rank with confidence."]}, "run_times": {"this_property": ["Our DFT code, r²SCAN single point with Bader charges (12 atoms, 400 k-points, spin-polarised): 71 s on 16 vCPUs (AMD EPYC)."]}}